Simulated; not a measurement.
{"material": "amorphous Sb₅₄Te₄₆", "family": "infrared chalcogenide glasses", "design": {"base": "Sb", "second": "Te", "second_percent": 46, "third": null, "third_percent": 0, "fourth": null, "fourth_percent": 0}, "nominal_atomic_percent": {"Sb": 54.0, "Te": 46.0}, "method": "One cell of this glass, which learned potentials quenched from the melt and DFT then relaxed. One cell's values scatter about the glass's. The melts were cooled under a load, which was chosen to bring six trial glasses near their measured densities. So fast a quench leaves more disorder than a real glass has, and the composition may really crystallise or unmix. The cells were relaxed in r²SCAN+rVV10 at one k-point, without spin, first by VASP and then more tightly by our DFT code, which moved this cell's atoms by up to 0.54 Å. The density, the neighbours, the spectrum and HSE06's levels are our DFT code's, of the cells as it left them. The moduli, the formation energy and any dielectric constant are VASP's, of the cells as VASP had left them. A cell counts as relaxed if no force is over 0.15 eV/Å. A learned potential proposes how the ions follow a strain or a field, and directions in which it slides are pinned. That can leave one cell's modulus a fifth too high. The moduli are Voigt's averages, an upper bound. Neighbours are counted within 0.4 Å of the sum of their covalent radii but not across four-membered rings, and their means are over the atoms. The mean bond length averages each kind of bond's median. The formation energy is from the elements' crystals and molecules, whose runs had their own cutoff and k-meshes, with no correction. The electrons' responses are plain r²SCAN's. The spectrum is our DFT code's, of independent electrons on a 2×2×2 mesh, with the empty bands raised by HSE06's shift. Tauc's line is fitted where α is 100,000 to 400,000 per cm. The index is at 1550 nm, from that spectrum alone. The index leaves out the defects' absorption, below the Tauc gap or under 0.25 eV in r²SCAN. A nearly gapless cell's index can be a fifth from the others'. In plain r²SCAN this cell's gap is 0.53 eV at Γ, but 0.33 eV on the spectrum's mesh, so a gap at Γ overstates its band gap.", "check_against_measurements": {"summary": "Against measurements on chalcogenide films and glasses, this method's mean error, and its root-mean-square error in a change, were: density 3% low and 4% (32 cases, and 1 with no value); Young's modulus 14% low and 20% (32 cases); index 7% high and 11% (18 cases); dielectric constant κ 4% high and 24% (8 cases, and 2 with no value); Tauc gap 22% low and 29% (27 cases). Over amorphous materials of all sorts, they were 1% high and 2% for 50 bond lengths, and 1% high and 13% for 53 coordination numbers. Between like materials the Tauc gap did no better than predicting no change. There were too few cases to judge dielectric constant κ. No formation energy or thermal conductivity was compared. The check didn't have our DFT code's relaxation, spectra and levels, so the errors with those are untested.", "properties": {"density": {"bar": "met", "least_change_taken_as_resolved": "10%"}, "Young's modulus": {"bar": "missed, with an error in a change of 20%, against a bar of 13% and 44% for predicting no change", "least_change_taken_as_resolved": "22%"}, "refractive index": {"bar": "missed, with an error in a change of 11%, against a bar of 3.5% and 22% for predicting no change", "least_change_taken_as_resolved": "13%"}, "mean bond length": {"bar": "missed, with an error in a change of 2.7% among films, against a bar of 2% and 22% for predicting no change", "least_change_taken_as_resolved": "4%"}, "mean coordination number": {"bar": "missed, with an error in a change of 13% (15% among films), against a bar of 10% and 69% for predicting no change", "least_change_taken_as_resolved": "17%"}}, "failed": {"Tauc gap, between like materials": "an error in a change of 29%, against a bar of 9% and 24% for predicting no change"}}, "atoms_in_the_cell": {"Sb": 54, "Te": 46}, "density_g_per_cm3": 6.021, "youngs_modulus_gpa": null, "mean_coordination": 2.86, "mean_bond_length_angstrom": 2.904, "formation_energy_ev_per_atom": 0.023, "refractive_index": 5.228, "bulk_modulus_gpa": null, "shear_modulus_gpa": null, "hse06_gap_between_levels_at_gamma_ev": 0.725, "failures": ["It gave no response to a field. The electrons didn't reach self-consistency."], "structure_from_the_learned_potential": {"cubic_cell_side_angstrom": 14.962, "positions_angstrom": {"Sb": [[12.449, 4.832, 9.801], [7.379, 2.104, 11.61], [12.25, 1.998, 7.447], [8.366, 4.204, 13.345], [14.183, 5.928, 11.795], [11.618, 2.146, 10.497], [1.18, 13.829, 3.083], [1.344, 11.875, 5.273], [3.789, 0.208, 14.955], [11.76, 14.308, 14.126], [0.861, 6.477, 7.723], [14.584, 8.105, 9.897], [7.314, 12.614, 10.125], [3.34, 2.612, 7.665], [4.155, 8.541, 3.004], [5.519, 3.908, 10.386], [8.852, 7.293, 4.903], [9.476, 2.284, 1.703], [12.077, 7.034, 13.487], [11.397, 9.933, 11.779], [11.307, 12.474, 10.246], [4.032, 3.43, 3.298], [1.665, 4.175, 14.903], [6.058, 1.189, 5.142], [0.382, 12.178, 10.373], [2.164, 8.756, 11.153], [13.13, 9.101, 4.503], [0.01, 3.954, 4.196], [10.329, 14.336, 4.393], [9.413, 5.53, 7.126], [6.932, 5.568, 1.518], [14.866, 1.76, 6.147], [6.38, 11.579, 0.206], [4.799, 7.158, 5.499], [4.621, 10.27, 13.229], [8.708, 7.837, 14.372], [2.183, 1.22, 11.202], [2.895, 13.359, 7.322], [9.125, 10.562, 13.511], [14.899, 11.358, 2.2], [11.238, 3.958, 5.472], [13.709, 0.047, 4.157], [12.373, 4.465, 0.126], [6.939, 6.447, 10.392], [9.56, 8.869, 9.811], [14.078, 8.267, 0.191], [14.172, 0.608, 0.289], [4.319, 12.655, 11.618], [2.084, 4.822, 11.106], [13.795, 12.905, 6.419], [10.471, 11.089, 1.22], [11.445, 7.398, 8.052], [7.88, 12.7, 4.604], [4.035, 12.369, 1.848]], "Te": [[3.972, 5.655, 1.494], [6.757, 2.708, 0.814], [9.641, 5.924, 11.261], [1.467, 8.071, 3.938], [6.746, 10.044, 11.217], [6.734, 5.121, 4.328], [9.263, 13.693, 11.895], [4.406, 0.518, 9.612], [13.586, 10.818, 8.396], [6.465, 14.476, 2.862], [10.67, 2.462, 13.52], [6.793, 14.008, 6.846], [12.94, 11.71, 14.876], [0.165, 10.199, 12.576], [2.529, 4.729, 5.422], [3.417, 6.416, 9.194], [2.261, 10.579, 0.526], [13.372, 14.068, 11.485], [3.134, 0.814, 5.429], [0.638, 14.567, 8.55], [7.373, 8.83, 1.733], [13.452, 5.971, 5.711], [6.142, 14.16, 13.73], [11.858, 8.274, 2.091], [4.615, 11.088, 4.284], [9.007, 1.975, 4.58], [3.857, 2.512, 13.254], [9.058, 2.418, 9.381], [14.485, 2.761, 13.354], [14.75, 5.814, 1.593], [12.784, 2.112, 2.254], [1.772, 2.14, 2.067], [12.344, 11.869, 4.042], [0.065, 3.789, 8.932], [3.11, 11.054, 9.281], [10.955, 14.482, 7.278], [2.271, 6.791, 13.318], [6.213, 6.829, 13.123], [10.127, 5.059, 2.05], [6.025, 3.555, 7.564], [1.948, 13.803, 12.873], [6.981, 8.761, 6.416], [9.054, 11.344, 8.234], [2.217, 8.939, 6.499], [9.696, 13.968, 1.251], [10.759, 9.359, 6.036]]}}, "structure_relaxed_by_dft": {"cubic_cell_side_angstrom": 15.085, "positions_angstrom": {"Sb": [[12.435, 4.862, 9.809], [7.525, 2.118, 11.597], [12.382, 1.896, 7.384], [8.423, 4.244, 13.386], [14.149, 5.743, 11.943], [11.821, 2.074, 10.262], [0.838, 14.023, 2.692], [1.437, 11.884, 5.256], [3.918, 0.402, 0.041], [12.059, 14.35, 14.507], [0.814, 6.777, 7.766], [14.697, 8.107, 10.072], [7.684, 13.26, 10.109], [3.353, 2.493, 7.599], [4.157, 8.559, 3.164], [5.722, 3.942, 10.3], [8.903, 7.415, 4.929], [9.556, 2.298, 1.721], [12.326, 7.029, 13.687], [11.425, 10.055, 11.851], [11.68, 12.651, 10.468], [4.039, 3.54, 3.303], [1.584, 4.316, 15.082], [6.177, 1.065, 5.035], [0.586, 12.223, 10.403], [2.168, 8.819, 11.211], [13.047, 9.077, 4.399], [15.025, 3.9, 4.124], [10.433, 14.461, 4.365], [9.403, 5.701, 7.225], [6.971, 5.64, 1.454], [0.056, 1.723, 6.2], [6.394, 11.641, 0.369], [4.941, 7.119, 5.631], [4.369, 10.21, 13.973], [8.584, 8.018, 14.231], [2.302, 1.444, 11.379], [2.999, 13.373, 7.299], [9.205, 10.779, 13.595], [14.727, 11.47, 2.249], [11.218, 4.046, 5.654], [13.856, 14.974, 4.414], [12.471, 4.518, 0.267], [7.171, 6.485, 10.253], [9.415, 9.267, 9.901], [14.739, 8.225, 14.887], [14.438, 0.616, 0.551], [4.219, 12.504, 12.188], [1.842, 4.376, 10.871], [14.065, 12.814, 6.479], [10.534, 10.865, 1.217], [11.294, 7.69, 8.212], [8.075, 12.69, 4.507], [4.187, 12.513, 2.087]], "Te": [[4.004, 5.728, 1.499], [6.819, 2.726, 0.934], [9.71, 5.94, 11.391], [1.478, 8.2, 4.073], [6.562, 10.938, 11.235], [6.797, 5.262, 4.323], [9.701, 14.048, 11.954], [4.327, 0.522, 9.673], [13.935, 10.608, 8.712], [6.662, 14.462, 2.774], [10.713, 2.638, 13.805], [6.81, 13.952, 6.693], [12.972, 11.644, 14.965], [0.427, 10.498, 12.744], [2.516, 4.712, 5.406], [3.275, 6.2, 9.157], [2.41, 10.475, 0.923], [13.743, 14.049, 11.833], [3.118, 0.681, 5.399], [0.613, 14.534, 8.431], [7.287, 8.853, 1.534], [13.429, 5.869, 5.643], [6.087, 14.134, 13.681], [11.949, 8.315, 1.947], [4.847, 11.081, 4.399], [9.036, 1.893, 4.643], [3.995, 2.645, 13.31], [9.185, 2.391, 9.368], [14.494, 3.049, 13.53], [14.945, 5.959, 1.716], [12.856, 2.126, 2.43], [1.836, 2.196, 2.075], [12.419, 11.855, 4.011], [15.01, 3.978, 8.765], [3.146, 11.005, 9.204], [11.017, 14.549, 7.294], [1.883, 6.971, 13.53], [6.142, 7.238, 12.822], [10.066, 5.095, 2.177], [6.042, 3.428, 7.492], [1.847, 14.105, 13.917], [7.032, 8.849, 6.48], [9.247, 11.675, 8.319], [2.176, 9.282, 6.608], [9.878, 14.026, 1.276], [10.763, 9.492, 6.063]]}}, "structure_as_vasp_had_left_it": {"cubic_cell_side_angstrom": 15.084, "positions_angstrom": {"Sb": [[12.425, 4.918, 9.799], [7.532, 2.058, 11.59], [12.4, 1.865, 7.408], [8.385, 4.167, 13.437], [14.153, 5.771, 11.946], [11.842, 2.116, 10.271], [0.86, 14.026, 2.678], [1.398, 11.931, 5.201], [4.021, 0.586, 0.113], [11.914, 14.312, 14.541], [0.865, 6.869, 7.72], [14.787, 8.166, 10.068], [7.47, 12.931, 10.289], [3.336, 2.558, 7.576], [4.134, 8.576, 3.123], [5.697, 3.871, 10.316], [8.954, 7.465, 4.9], [9.573, 2.244, 1.68], [12.314, 7.066, 13.686], [11.441, 9.983, 11.85], [11.6, 12.571, 10.416], [4.078, 3.53, 3.246], [1.566, 4.345, 15.013], [6.207, 1.112, 5.121], [0.556, 12.308, 10.42], [2.276, 8.908, 11.175], [13.117, 9.238, 4.43], [15.073, 3.887, 4.121], [10.397, 14.498, 4.458], [9.469, 5.707, 7.174], [6.957, 5.696, 1.442], [0.087, 1.701, 6.211], [6.406, 11.738, 0.351], [4.96, 7.136, 5.59], [4.495, 10.399, 13.732], [8.634, 7.888, 14.277], [2.266, 1.499, 11.334], [2.933, 13.421, 7.281], [9.183, 10.642, 13.573], [14.873, 11.403, 2.208], [11.263, 4.003, 5.626], [13.863, 14.964, 4.411], [12.437, 4.533, 0.27], [7.117, 6.432, 10.327], [9.472, 9.101, 9.899], [14.754, 8.244, 14.881], [14.286, 0.623, 0.545], [3.91, 12.85, 12.32], [1.816, 4.429, 10.842], [13.975, 12.781, 6.405], [10.621, 10.735, 1.238], [11.414, 7.649, 8.136], [8.036, 12.718, 4.669], [4.137, 12.529, 2.042]], "Te": [[4.005, 5.741, 1.462], [6.833, 2.7, 0.867], [9.693, 5.922, 11.424], [1.479, 8.179, 4.077], [6.713, 10.467, 11.464], [6.821, 5.27, 4.306], [9.598, 13.919, 11.926], [4.301, 0.58, 9.637], [13.956, 10.615, 8.732], [6.638, 14.461, 2.879], [10.703, 2.549, 13.843], [6.801, 14.032, 6.846], [12.997, 11.622, 14.951], [0.512, 10.544, 12.756], [2.554, 4.72, 5.354], [3.304, 6.224, 9.113], [2.427, 10.46, 0.883], [13.649, 14.036, 11.767], [3.086, 0.706, 5.397], [0.547, 14.55, 8.439], [7.227, 8.814, 1.502], [13.475, 5.843, 5.582], [6.12, 14.175, 13.632], [11.981, 8.309, 2.011], [4.831, 11.102, 4.357], [9.011, 1.967, 4.672], [3.987, 2.71, 13.268], [9.197, 2.409, 9.371], [14.484, 3.053, 13.475], [14.928, 5.942, 1.695], [12.836, 2.15, 2.404], [1.895, 2.147, 1.991], [12.37, 11.939, 3.939], [14.988, 4.047, 8.718], [3.19, 11.007, 9.177], [10.974, 14.536, 7.354], [1.881, 6.972, 13.51], [6.155, 7.022, 12.962], [10.106, 5.091, 2.162], [6.045, 3.47, 7.488], [1.965, 14.071, 14.085], [7.049, 8.851, 6.465], [9.125, 11.557, 8.375], [2.242, 9.335, 6.598], [9.805, 14.073, 1.324], [10.787, 9.537, 6.066]]}}, "notes_on_the_results": {"why_null": "Values of youngs_modulus_gpa, bulk_modulus_gpa and shear_modulus_gpa that aren't known to be sound are left out."}, "run_times": ["melt and quench on a learned NEP in LAMMPS, and an anneal on PET-MAD-S 1.6, 6 runs (100 atoms): 1,356 to 1,401 s each on 4 vCPUs (AMD EPYC).", "r²SCAN+rVV10 relaxation in our DFT code, 6 runs (100 atoms): 61 to 158 s each on 8 vCPUs (AMD EPYC).", "r²SCAN optical spectrum and HSE06 levels in our DFT code, 6 runs (100 atoms): 124 to 224 s each on 16 vCPUs (AMD EPYC)."]}